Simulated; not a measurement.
{"material": "amorphous SiO₂/largely crystalline HfO₂ with an oxide layer of Eu", "family": "dipole layers between amorphous silica and largely crystalline hafnia", "design": {"dopant": "Eu", "codopant": null, "share": 50}, "added_cations_1e14_per_cm2": {"Eu": 7.26}, "method": "Learned potentials made this structure. NEP89 quenched the two films, and PET-MAD relaxed them, and then, with every mass set to 25 u, melted the middle of the stack at 5000 K, held it at 3200 K for 4.5 ps, cooled it to 1400 K in 9 ps and then to 100 K, and relaxed it. r²SCAN in VASP at 420 eV (PAW, Γ point, dipole correction) then relaxed it for up to 12 steps, towards 0.12 eV/Å. Atoms tagged 0 stayed where the potentials put them, and those tagged 2 moved as one body. A threshold shift is the vacuum step of a blank, which is the same stack with a layer of HfO₂, less this stack's. The learned potential is poor for open 4f shells, so it melted Y in place of Eu, and only the DFT relaxation tells the two apart. There Eu is trivalent, with its 4f electrons held in the core, so their levels are left out of the gap. Our DFT code has no PAW file of Eu, Gd or Yb with 4f in the core, so VASP calculated these cells. The undoped ones are our DFT code's.", "check_against_measurements": "This method missed its check: for six elements, differences between mean shifts were 0.32 V off, where 0.25 was allowed and predicting no change gives 0.44. That supports a large change's direction, and not its size. The other quantities are unchecked. No measured shift was compared for Eu.", "limits": "There is no silicon channel, gate metal or fixed charge, and the layer was put at the interface by hand. The potentials have no explicit long-range electrostatics. PET-MAD's energies favour large dipoles more than r²SCAN's do, so it probably exaggerates differences between layers. The slab's free faces can set its gap. The melt's height is fixed by an assumed volume for each oxide, which the added thickness mostly repeats.", "note": "This is one small glass. Its step scatters from glass to glass by 0.6 to 1.2 V, depending on the layer, so only the mean of many is a prediction. A state's shares are of its weight inside VASP's PAW spheres, and another division would give other shares.", "zero_of_the_shifts": "The blank only adds HfO₂ to HfO₂, which should shift nothing, yet its vacuum step lies 0.26 ± 0.05 V from that of the stack with no layer, for an unknown cause. So the zero of these shifts is unsure by about that much, and those from the blank were mostly more negative than the measured ones.", "threshold_shift_of_all_cells_V": {"mean": -0.406, "standard_error": 0.071, "cells": 128, "mean_from_the_stack_with_no_layer": -0.141}, "r2SCAN": {"vacuum_step_hafnia_less_silica_eV": -0.741, "slab_gap_eV": 4.288, "highest_filled_state_shares": {"O": 0.89, "Si": 0.0, "Hf": 0.03, "Eu": 0.08}, "lowest_empty_state_shares": {"O": 0.29, "Si": 0.08, "Hf": 0.12, "Eu": 0.5}, "threshold_shift_V": 0.007, "largest_force_left_eV_per_angstrom": 0.676, "dopants": {"Eu": {"effective_coordination_number": 4.75, "oxygen_bond_angstrom": 2.278, "share_of_its_oxygens_on_Si": 0.46, "share_of_its_oxygens_on_Hf": 0.5}}, "Si_O_Si_bridges": 43, "oxygens_on_one_Si": 10, "O_O_bonds": 0}, "structure_from_the_learned_potentials": {"cell_angstrom": [10.5, 10.5, 29.0], "elements": "O O Si O O O O O O O Si O O O Si Si O O Si Si O O Si Si O O Si O Si Si O Si Si Si Si Si O Si Si O Si O Si O O O O O Si O O O O O O Si O O O O O O O Si O O Si O O O O O O Hf Hf Hf O O O Hf O O O O O Hf O O O Hf Hf Hf O O O Hf O O O O O Hf O O O O O O O Hf O O O O Hf O Hf O O Hf Hf O O O Hf O O O O O Hf O Hf Hf Hf Hf O Hf O O O Hf O Hf Eu Eu O Eu O Eu O O O O O Eu Eu O O O Eu O O Eu", "tags": "10100010110100101111011010000011100011111111101011110000100000100001011122112221211122111112122221211212212122121111121221112222222111121112222111111111111111111111", "positions_angstrom": [[8.484, 8.863, 9.947], [10.096, 2.97, 6.016], [1.959, 10.288, 11.026], [10.276, 7.886, 8.139], [8.275, 9.634, 7.496], [0.673, 5.413, 7.258], [8.569, 5.256, 10.182], [6.567, 9.819, 5.351], [1.022, 6.465, 9.736], [1.254, 0.856, 12.013], [7.968, 6.648, 6.365], [6.303, 2.272, 12.202], [10.433, 0.871, 7.56], [6.603, 4.826, 8.357], [3.732, 7.673, 15.157], [10.237, 1.318, 6.006], [4.358, 4.313, 12.647], [8.604, 2.418, 13.446], [7.95, 1.934, 12.049], [1.759, 3.987, 11.642], [8.426, 7.992, 5.509], [3.342, 0.632, 10.469], [5.899, 3.873, 12.375], [3.906, 7.888, 7.915], [4.465, 6.939, 11.763], [9.047, 0.356, 5.381], [1.273, 0.52, 8.391], [5.052, 3.951, 6.535], [8.095, 9.594, 5.883], [8.754, 8.41, 8.448], [6.477, 6.859, 10.082], [5.302, 7.775, 10.656], [3.187, 2.105, 9.689], [2.573, 0.771, 5.852], [4.541, 2.48, 6.986], [5.128, 10.182, 6.016], [2.027, 8.84, 11.694], [1.943, 1.599, 13.33], [7.902, 9.272, 11.403], [2.342, 8.964, 18.652], [6.971, 5.353, 9.838], [3.894, 8.921, 14.223], [3.755, 5.809, 12.681], [2.908, 3.345, 10.692], [0.316, 4.115, 10.902], [2.347, 10.496, 7.287], [7.956, 0.36, 11.672], [4.578, 6.407, 7.766], [9.463, 3.884, 10.028], [4.694, 5.411, 18.015], [6.196, 8.976, 11.433], [8.622, 2.698, 10.761], [7.896, 7.128, 7.934], [5.435, 1.147, 6.698], [3.135, 2.264, 6.19], [9.962, 4.317, 6.978], [7.355, 5.872, 17.834], [4.354, 2.448, 8.593], [2.32, 7.533, 7.676], [6.473, 6.124, 6.008], [8.878, 5.3, 6.255], [1.109, 0.936, 5.171], [4.326, 8.322, 9.468], [0.96, 6.769, 8.151], [9.624, 3.639, 8.425], [4.681, 8.892, 6.901], [5.628, 5.337, 7.158], [1.781, 1.971, 8.901], [3.78, 10.468, 5.092], [8.865, 8.477, 12.407], [1.563, 3.206, 13.033], [1.058, 10.068, 9.658], [5.878, 5.64, 21.897], [7.133, 2.138, 23.479], [8.439, 3.918, 17.814], [6.102, 2.161, 19.653], [8.601, 5.642, 22.084], [5.879, 2.138, 21.897], [5.841, 0.389, 23.854], [3.681, 7.47, 18.074], [5.839, 7.395, 23.853], [6.605, 0.062, 14.456], [1.977, 0.44, 20.24], [7.254, 3.909, 19.536], [0.586, 3.89, 23.845], [9.718, 7.39, 22.372], [9.903, 5.445, 18.298], [10.224, 7.378, 20.134], [7.655, 6.584, 14.832], [3.401, 0.317, 18.805], [8.692, 0.388, 18.334], [7.135, 9.137, 23.479], [7.542, 9.1, 18.079], [3.354, 2.141, 22.093], [5.882, 9.135, 21.895], [9.716, 3.89, 22.371], [0.587, 0.39, 23.846], [7.282, 7.343, 19.936], [8.603, 9.139, 22.085], [4.776, 3.924, 20.209], [2.459, 7.479, 16.161], [4.465, 7.393, 22.383], [10.032, 3.836, 20.348], [8.283, 7.388, 23.902], [3.028, 3.89, 23.905], [2.26, 4.044, 16.728], [5.84, 3.892, 23.854], [2.001, 3.811, 19.79], [8.28, 3.89, 23.897], [1.878, 9.139, 23.479], [10.005, 9.25, 18.336], [0.586, 7.39, 23.846], [2.002, 1.704, 18.093], [9.196, 0.644, 16.354], [6.075, 5.634, 19.641], [4.548, 2.102, 18.287], [0.74, 2.142, 19.795], [0.629, 5.634, 21.889], [4.759, 9.322, 18.243], [1.879, 5.638, 23.477], [7.135, 5.64, 23.478], [4.67, 7.318, 19.987], [4.73, 0.42, 20.292], [6.694, 4.519, 13.586], [9.716, 0.391, 22.373], [3.351, 9.143, 22.093], [3.027, 0.391, 23.908], [3.352, 5.642, 22.091], [0.626, 2.138, 21.891], [8.282, 0.389, 23.9], [4.467, 0.391, 22.384], [9.933, 0.458, 20.181], [8.809, 7.463, 18.363], [0.756, 9.289, 19.826], [6.192, 9.12, 19.683], [4.468, 3.892, 22.382], [7.442, 3.852, 16.052], [3.38, 3.805, 18.344], [4.894, 7.452, 16.304], [0.628, 9.135, 21.891], [8.599, 2.139, 22.085], [1.88, 2.14, 23.477], [3.026, 7.39, 23.906], [0.685, 5.452, 19.834], [8.845, 4.73, 14.211], [6.116, 5.628, 15.869], [2.085, 6.194, 18.554], [0.882, 5.875, 16.472], [9.72, 7.367, 16.56], [9.003, 8.118, 14.665], [10.009, 4.093, 15.972], [1.21, 1.165, 14.664], [7.318, 1.962, 17.861], [10.291, 6.479, 13.76], [6.196, 4.437, 10.891], [0.708, 2.262, 16.36], [0.547, 7.251, 11.671], [3.527, 1.391, 13.337], [9.874, 2.338, 18.267], [3.828, 6.266, 14.237], [7.571, 1.617, 15.419], [7.214, 0.407, 19.878], [2.221, 5.549, 12.094], [5.001, 10.399, 13.169]]}, "structure_after_r2SCAN": {"cell_angstrom": [10.5, 10.5, 29.0], "elements": "O O Si O O O O O O O Si O O O Si Si O O Si Si O O Si Si O O Si O Si Si O Si Si Si Si Si O Si Si O Si O Si O O O O O Si O O O O O O Si O O O O O O O Si O O Si O O O O O O Hf Hf Hf O O O Hf O O O O O Hf O O O Hf Hf Hf O O O Hf O O O O O Hf O O O O O O O Hf O O O O Hf O Hf O O Hf Hf O O O Hf O O O O O Hf O Hf Hf Hf Hf O Hf O O O Hf O Hf Eu Eu O Eu O Eu O O O O O Eu Eu O O O Eu O O Eu", "tags": "10100010110100101111011010000011100011111111101011110000100000100001011122112221211122111112122221211212212122121111121221112222222111121112222111111111111111111111", "positions_angstrom": [[8.529, 8.88, 9.943], [10.096, 2.97, 6.016], [2.015, 10.309, 11.008], [10.276, 7.886, 8.139], [8.275, 9.634, 7.496], [0.673, 5.413, 7.258], [8.551, 5.22, 10.214], [6.567, 9.819, 5.351], [1.035, 6.426, 9.721], [1.309, 0.887, 11.985], [7.968, 6.648, 6.365], [6.336, 2.314, 12.245], [10.433, 0.871, 7.56], [6.603, 4.826, 8.357], [3.86, 7.916, 14.966], [10.237, 1.318, 6.006], [4.383, 4.379, 12.692], [8.71, 2.437, 13.361], [7.977, 1.955, 12.018], [1.764, 4.019, 11.632], [8.426, 7.992, 5.509], [3.387, 0.646, 10.448], [5.896, 3.911, 12.342], [3.906, 7.888, 7.915], [4.487, 6.937, 11.724], [9.047, 0.356, 5.381], [1.273, 0.52, 8.391], [5.052, 3.951, 6.535], [8.095, 9.594, 5.883], [8.754, 8.41, 8.448], [6.5, 6.831, 10.071], [5.324, 7.754, 10.62], [3.194, 2.124, 9.688], [2.573, 0.771, 5.852], [4.541, 2.48, 6.986], [5.128, 10.182, 6.016], [2.101, 8.872, 11.677], [2.015, 1.635, 13.284], [7.911, 9.293, 11.375], [2.644, 9.259, 18.468], [6.962, 5.32, 9.838], [4.092, 9.054, 13.913], [3.741, 5.858, 12.661], [2.91, 3.359, 10.691], [0.309, 4.086, 10.911], [2.347, 10.496, 7.287], [7.868, 0.383, 11.631], [4.578, 6.407, 7.766], [9.468, 3.87, 10.024], [4.949, 5.7, 17.847], [6.236, 8.958, 11.342], [8.614, 2.658, 10.691], [7.896, 7.128, 7.934], [5.435, 1.147, 6.698], [3.135, 2.264, 6.19], [9.962, 4.317, 6.978], [7.618, 6.08, 17.65], [4.354, 2.448, 8.593], [2.32, 7.533, 7.676], [6.473, 6.124, 6.008], [8.878, 5.3, 6.255], [1.109, 0.936, 5.171], [4.342, 8.332, 9.456], [0.96, 6.769, 8.151], [9.624, 3.639, 8.425], [4.681, 8.892, 6.901], [5.628, 5.337, 7.158], [1.784, 1.968, 8.908], [3.78, 10.468, 5.092], [8.881, 8.552, 12.406], [1.579, 3.245, 13.039], [1.077, 10.074, 9.665], [6.177, 5.895, 21.631], [7.431, 2.393, 23.212], [8.73, 4.179, 17.588], [6.412, 2.41, 19.434], [8.9, 5.897, 21.818], [6.177, 2.394, 21.63], [6.139, 0.644, 23.587], [3.923, 7.755, 17.878], [6.138, 7.65, 23.587], [6.806, 0.002, 14.349], [2.248, 0.726, 19.962], [7.528, 4.152, 19.325], [0.885, 4.146, 23.579], [10.016, 7.645, 22.105], [10.151, 5.748, 18.076], [10.492, 7.638, 19.918], [7.711, 6.782, 14.668], [3.696, 0.592, 18.573], [8.95, 0.57, 18.151], [7.434, 9.392, 23.212], [7.786, 9.305, 17.887], [3.652, 2.396, 21.827], [6.18, 9.39, 21.629], [10.014, 4.145, 22.104], [0.885, 0.645, 23.58], [7.542, 7.578, 19.729], [8.901, 9.394, 21.819], [5.056, 4.154, 19.965], [2.627, 7.936, 16.016], [4.764, 7.648, 22.117], [10.306, 4.076, 20.061], [8.581, 7.643, 23.635], [3.326, 4.145, 23.639], [2.636, 4.405, 16.506], [6.138, 4.148, 23.588], [2.263, 4.1, 19.544], [8.579, 4.145, 23.631], [2.176, 9.394, 23.212], [10.27, 9.467, 18.125], [0.884, 7.645, 23.58], [2.384, 2.069, 17.895], [9.14, 0.539, 16.147], [6.362, 5.871, 19.413], [4.901, 2.366, 18.033], [1.023, 2.411, 19.538], [0.928, 5.889, 21.623], [5.041, 9.602, 17.996], [2.178, 5.893, 23.211], [7.433, 5.895, 23.212], [4.958, 7.61, 19.762], [5.016, 0.684, 20.04], [6.751, 4.634, 13.452], [10.015, 0.646, 22.106], [3.649, 9.398, 21.826], [3.325, 0.646, 23.642], [3.65, 5.897, 21.825], [0.924, 2.393, 21.625], [8.581, 0.644, 23.634], [4.766, 0.646, 22.118], [10.228, 0.719, 19.936], [9.051, 7.676, 18.202], [1.035, 9.553, 19.587], [6.441, 9.35, 19.454], [4.766, 4.148, 22.115], [7.632, 4.035, 15.903], [3.687, 4.056, 18.161], [5.054, 7.697, 16.066], [0.926, 9.39, 21.624], [8.898, 2.394, 21.818], [2.178, 2.395, 23.211], [3.324, 7.645, 23.64], [0.958, 5.728, 19.58], [8.954, 4.98, 14.066], [6.193, 5.75, 15.714], [2.359, 6.547, 18.403], [1.01, 6.306, 16.093], [9.768, 7.668, 16.335], [8.65, 8.746, 14.748], [10.178, 4.376, 15.843], [1.377, 1.185, 14.657], [7.663, 2.199, 17.713], [10.551, 6.538, 13.698], [6.134, 4.386, 10.828], [1.135, 2.698, 16.13], [0.52, 7.34, 11.678], [3.605, 1.528, 13.23], [10.199, 2.511, 17.952], [3.749, 6.426, 14.172], [7.623, 1.748, 15.332], [7.494, 0.622, 19.656], [2.24, 5.564, 12.042], [5.196, 10.622, 12.935]]}, "run_times": ["melt and quench of 2 cells with the learned potential PET-MAD, 64 runs (164 atoms): 2,331 to 5,099 s each on 4 vCPUs (AMD EPYC, Intel Xeon).", "r²SCAN relaxation in VASP, 128 runs (164 atoms): 930 to 4,250 s each on 16 vCPUs (AMD EPYC, Intel Xeon).", "HSE06 single point in VASP, 4 runs (164 atoms): 1,273 to 1,551 s each on 16 vCPUs (AMD EPYC)."]}